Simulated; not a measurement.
{"material": "amorphous Hf₆₉Zr₁₆Mg₁₅ oxide", "family": "amorphous high-κ oxides", "design": {"base": "Hf", "second": "Zr", "second_percent": 16, "third": "Mg", "third_percent": 15, "fourth": null, "fourth_percent": 0, "nitrogen": 0}, "nominal_atomic_percent": {"Hf": 24.21, "Mg": 5.26, "O": 64.91, "Zr": 5.61}, "method": "One cell of this glass, which learned potentials quenched from the melt and DFT then relaxed. One cell's values scatter about the glass's. Springs kept the hot anions from pairing. So fast a quench leaves more disorder than a real glass has, and the composition may really crystallise or unmix. VASP then calculated the cells in r²SCAN+rVV10 at one k-point, without spin. A cell counts as relaxed if no force is over 0.15 eV/Å. A learned potential proposes how the ions follow a strain or a field, and directions in which it slides are pinned. That can leave one cell's modulus a fifth too high. The moduli are Voigt's averages, an upper bound. Neighbours are counted within 1.32 times the cation's usual distance to its three nearest anions, and their means are over the cations. The mean bond length averages each kind of bond's median. The formation energy is from the elements' crystals and molecules, whose runs had their own cutoff and k-meshes, with no correction. The electrons' responses are plain r²SCAN's. The spectrum is of independent electrons on a finer mesh, with the empty bands raised by HSE06's shift. Tauc's line is fitted where α is 30,000 to 200,000 per cm, and no gap is given where it ends well below the cells' lowest transitions. The index is at 633 nm, from ε∞ in a finite field, with that spectrum's dispersion.", "check_against_measurements": {"summary": "Against measurements on dense films and bulk glasses of oxides and oxynitrides, this method's mean error, and its root-mean-square error in a change, were: density 1% low and 5% (45 cases); Young's modulus 18% low and 21% (29 cases); index 1% high and 3% (34 cases); dielectric constant κ 3% low and 37% (76 cases); Tauc gap 13% low and 23% (31 cases, and 1 with no value). Over amorphous materials of all sorts, they were 1% high and 2% for 50 bond lengths, and 1% high and 13% for 53 coordination numbers. No formation energy or thermal conductivity was compared.", "properties": {"density": {"bar": "met", "least_change_taken_as_resolved": "12%"}, "Young's modulus": {"bar": "missed, with an error in a change of 21% (23% among films), against a bar of 11% and 64% for predicting no change", "least_change_taken_as_resolved": "26%"}, "refractive index": {"bar": "missed, with an error in a change of 4.1% among films, against a bar of 3.5% and 19% for predicting no change", "least_change_taken_as_resolved": "7%"}, "dielectric constant κ": {"bar": "missed, with an error in a change of 37% (45% among films), against a bar of 15% and 90% for predicting no change", "least_change_taken_as_resolved": "57%"}, "Tauc gap": {"bar": "missed, with an error in a change of 23%, against a bar of 9% and 39% for predicting no change", "least_change_taken_as_resolved": "26%"}, "mean bond length": {"bar": "missed, with an error in a change of 2.7% among films, against a bar of 2% and 22% for predicting no change", "least_change_taken_as_resolved": "4%"}, "mean coordination number": {"bar": "missed, with an error in a change of 13% (15% among films), against a bar of 10% and 69% for predicting no change", "least_change_taken_as_resolved": "17%"}}}, "atoms_in_the_cell": {"Hf": 24, "Mg": 5, "O": 65, "Zr": 6}, "density_g_per_cm3": 8.1, "youngs_modulus_gpa": 165.731, "mean_coordination": 5.943, "mean_bond_length_angstrom": 2.085, "formation_energy_ev_per_atom": -3.644, "bulk_modulus_gpa": 149.475, "shear_modulus_gpa": 63.005, "failures": [], "structure_from_the_learned_potential": {"cubic_cell_side_angstrom": 10.722, "positions_angstrom": {"Hf": [[4.277, 10.708, 4.765], [4.415, 6.197, 4.515], [9.255, 4.383, 9.994], [6.715, 9.57, 9.884], [6.423, 4.086, 1.946], [4.42, 8.71, 1.483], [7.1, 2.092, 9.155], [9.276, 5.969, 5.413], [2.047, 7.948, 10.153], [9.323, 7.493, 10.482], [5.9, 6.499, 10.003], [3.516, 2.654, 3.127], [1.092, 4.482, 4.267], [2.382, 7.817, 6.581], [10.226, 1.578, 7.951], [9.554, 8.679, 7.365], [9.566, 2.58, 1.873], [1.564, 2.559, 10.691], [7.552, 7.512, 2.85], [4.65, 1.253, 0.264], [6.962, 0.702, 2.5], [6.192, 8.062, 6.543], [9.948, 0.017, 10.639], [4.06, 2.98, 6.299]], "Mg": [[1.785, 10.704, 2.039], [4.119, 3.934, 9.199], [6.987, 0.408, 6.546], [0.313, 7.5, 2.596], [8.562, 9.776, 4.492]], "O": [[1.031, 0.981, 6.794], [9.076, 1.718, 9.786], [0.211, 8.838, 10.364], [6.733, 0.247, 8.471], [5.52, 2.815, 10.073], [10.34, 3.067, 3.682], [8.014, 9.344, 6.358], [6.693, 0.75, 0.316], [10.684, 3.703, 0.62], [8.018, 3.849, 8.507], [0.153, 4.389, 6.081], [0.431, 1.217, 1.215], [10.429, 5.971, 9.57], [8.473, 9.438, 0.149], [0.728, 9.37, 3.178], [5.479, 5.262, 8.518], [0.165, 3.433, 8.775], [2.594, 9.339, 0.885], [4.333, 7.29, 6.389], [5.993, 7.453, 4.458], [7.768, 2.674, 3.047], [2.077, 4.119, 2.474], [5.242, 5.124, 0.645], [2.574, 9.169, 8.371], [7.454, 9.527, 2.905], [2.025, 6.732, 8.329], [1.553, 6.745, 1.063], [3.303, 1.726, 9.471], [5.353, 2.206, 2.033], [8.849, 0.732, 1.716], [2.37, 6.223, 5.147], [8.542, 1.728, 6.892], [2.459, 0.805, 3.782], [5.157, 4.66, 5.684], [10.278, 6.69, 6.974], [7.515, 6.467, 6.6], [3.882, 7.127, 2.686], [7.32, 0.794, 4.601], [8.785, 7.704, 4.433], [2.875, 9.391, 5.342], [8.055, 3.558, 0.736], [5.896, 2.678, 7.366], [3.907, 7.172, 10.646], [4.795, 9.986, 10.527], [2.654, 3.343, 4.887], [9.251, 7.336, 1.738], [4.786, 1.96, 4.576], [2.816, 3.961, 7.613], [5.862, 8.116, 8.652], [10.632, 6.006, 3.858], [0.576, 8.927, 6.244], [4.874, 10.288, 2.757], [7.221, 5.531, 2.926], [7.87, 5.961, 10.35], [0.921, 0.974, 9.494], [9.816, 10.362, 8.434], [9.905, 0.517, 4.749], [8.378, 8.105, 8.823], [5.562, 9.884, 5.995], [3.697, 0.997, 6.659], [2.705, 4.252, 10.518], [6.29, 7.981, 0.861], [8.21, 4.182, 5.533], [4.515, 4.549, 3.035], [2.921, 1.701, 1.326]], "Zr": [[6.746, 4.594, 7.009], [8.74, 2.268, 4.885], [1.002, 10.4, 4.855], [0.974, 5.055, 7.827], [2.485, 0.405, 8.128], [3.205, 5.532, 1.36]]}}, "structure_relaxed_by_dft": {"cubic_cell_side_angstrom": 10.71, "positions_angstrom": {"Hf": [[4.279, 10.696, 4.766], [4.404, 6.187, 4.517], [9.244, 4.394, 9.989], [6.719, 9.556, 9.87], [6.4, 4.066, 1.944], [4.402, 8.701, 1.469], [7.092, 2.096, 9.183], [9.27, 5.963, 5.408], [2.047, 7.933, 10.119], [9.311, 7.49, 10.478], [5.889, 6.493, 9.993], [3.511, 2.649, 3.121], [1.074, 4.449, 4.261], [2.368, 7.8, 6.563], [10.215, 1.592, 7.942], [9.545, 8.676, 7.365], [9.533, 2.565, 1.85], [1.543, 2.579, 10.664], [7.541, 7.498, 2.841], [4.622, 1.238, 0.268], [6.943, 0.69, 2.489], [6.192, 8.046, 6.535], [9.944, 0.012, 10.62], [4.061, 2.97, 6.289]], "Mg": [[1.782, 10.71, 2.032], [4.12, 3.917, 9.181], [6.99, 0.404, 6.546], [0.33, 7.49, 2.592], [8.547, 9.76, 4.484]], "O": [[1.026, 0.988, 6.786], [9.079, 1.716, 9.787], [0.215, 8.826, 10.321], [6.754, 0.256, 8.47], [5.503, 2.816, 10.094], [10.319, 3.058, 3.659], [8.006, 9.333, 6.353], [6.681, 0.742, 0.323], [10.657, 3.717, 0.631], [8.025, 3.834, 8.499], [0.137, 4.359, 6.077], [0.424, 1.233, 1.204], [10.429, 5.98, 9.559], [8.469, 9.422, 0.157], [0.727, 9.369, 3.164], [5.479, 5.253, 8.512], [0.183, 3.425, 8.794], [2.587, 9.342, 0.871], [4.325, 7.295, 6.372], [6.007, 7.416, 4.467], [7.746, 2.665, 3.022], [2.075, 4.117, 2.47], [5.236, 5.126, 0.649], [2.555, 9.155, 8.363], [7.417, 9.509, 2.914], [2.038, 6.717, 8.321], [1.557, 6.744, 1.058], [3.299, 1.73, 9.457], [5.333, 2.192, 2.032], [8.838, 0.709, 1.718], [2.359, 6.203, 5.16], [8.533, 1.731, 6.877], [2.464, 0.814, 3.78], [5.153, 4.653, 5.685], [10.293, 6.688, 6.962], [7.527, 6.456, 6.616], [3.879, 7.124, 2.692], [7.306, 0.792, 4.596], [8.772, 7.693, 4.435], [2.874, 9.371, 5.324], [8.011, 3.533, 0.695], [5.873, 2.679, 7.391], [3.909, 7.174, 10.634], [4.789, 9.97, 10.506], [2.654, 3.341, 4.883], [9.251, 7.334, 1.746], [4.791, 1.96, 4.572], [2.812, 3.941, 7.606], [5.862, 8.107, 8.639], [10.634, 6.0, 3.857], [0.574, 8.93, 6.243], [4.859, 10.28, 2.742], [7.234, 5.513, 2.9], [7.862, 5.965, 10.344], [0.921, 0.98, 9.475], [9.802, 10.364, 8.421], [9.891, 0.514, 4.743], [8.358, 8.112, 8.819], [5.56, 9.871, 5.996], [3.694, 0.986, 6.644], [2.704, 4.255, 10.495], [6.287, 7.981, 0.863], [8.198, 4.179, 5.514], [4.519, 4.54, 3.036], [2.903, 1.709, 1.32]], "Zr": [[6.748, 4.58, 6.999], [8.724, 2.267, 4.87], [1.003, 10.393, 4.848], [0.98, 5.048, 7.818], [2.483, 0.403, 8.12], [3.202, 5.528, 1.357]]}}, "run_times": ["melt and quench on the learned potential PET-MAD-S 1.6 (with VASP's single points, to correct its pressure), 6 runs (97 to 100 atoms): 6,415 to 7,877 s each on 4 vCPUs (AMD EPYC).", "r²SCAN+rVV10 relaxation in VASP, 6 runs (97 to 100 atoms): 272 to 3,573 s each on 16 vCPUs (AMD EPYC, Intel Xeon).", "r²SCAN response to a field in VASP, 4 runs (97 to 100 atoms): 842 to 1,809 s each on 16 vCPUs (AMD EPYC, Intel Xeon).", "r²SCAN+rVV10 force constants in VASP, 4 runs (97 to 100 atoms): 671 to 1,144 s each on 16 vCPUs (AMD EPYC).", "r²SCAN+rVV10 elastic constants in VASP, 6 runs (97 to 100 atoms): 852 to 1,082 s each on 16 vCPUs (AMD EPYC, Intel Xeon).", "HSE06 levels in VASP, 4 runs (97 to 100 atoms): 255 to 316 s each on 16 vCPUs (AMD EPYC, Intel Xeon).", "r²SCAN optical spectrum in VASP, 4 runs (97 to 100 atoms): 620 to 2,055 s each on 16 vCPUs (AMD EPYC, Intel Xeon)."]}